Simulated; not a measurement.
{"formula": "AgZnF3", "space_group": "R-3c", "property": "refractive index and optical absorption", "method": {"name": "r²SCAN by independent particles, moved to HSE06's gap, without excitons, local fields, phonons or spin–orbit coupling", "program": "dft", "known_error": "In our tests on 54 crystals with direct gaps over 1.2 eV, it missed the refractive index measured below the gap by 3% on average, while Abbe numbers were about a quarter too high, and absorption near the edge was often only half the measured."}, "notes": ["The onsets share the error of HSE06's gap. In our tests on 80 compounds of Cu or Ag, HSE06 missed the measured gap by 0.35 eV on average, and was usually too narrow.", "The remaining notes are on the crystal's structure and ground state.", "r²SCAN puts Cu's and Ag's filled d levels too high, so such a compound's gap is typically 1 to 2 eV too narrow, and can close."], "caution": "Some of these results are doubtful; see the notes after them.", "values": {"refractive_index_at_long_wavelengths": 1.64, "electronic_permittivity": 2.68, "refractive_index_at_589_nm": 1.65, "birefringence_at_long_wavelengths": 0.0, "birefringence_at_589_nm": 0.001, "abbe_number": 54, "onset_of_direct_absorption_at_1_per_μm_eV": 4.41, "onset_above_band_gap_eV": 0.67, "onset_of_direct_absorption_at_10_per_μm_eV": 6.55, "direct_absorption_at_589_nm_per_μm": 0, "efficiency_of_an_ideal_solar_cell_0.5_μm_thick_by_direct_absorption_percent": 0.0}, "structure": {"cell": {"a": 5.628, "c": 13.583}, "sites": [["Ag", "6a", 0, 0, 0.25], ["Zn", "6b", 0, 0, 0], ["F", "18e", 0.4259, 0, 0.25]], "relaxed_in": "r²SCAN", "starting_structure": "a calculated one from the Alexandria database"}, "ground_state": {"method": "r²SCAN", "program": "dft", "energy_above_hull_meV_per_atom": 0, "magnetic_order": "none"}, "notes_on_the_results": {"notes": ["Every transition is moved up by 1.58 eV, which makes the least direct gap 3.96 eV, as in HSE06. The band gap in HSE06 is 3.74 eV, and without phonons nothing is absorbed between the two.", "The transition across r²SCAN's least direct gap, at Γ, is forbidden or nearly so: its Kane energy 2|p|²/m is under 0.01 eV. The first transition at that point whose mean Kane energy is 1 eV or more lies 2.35 eV higher.", "Direct absorption that is under 1 per μm, but can still matter in a thick piece, begins at the least direct gap of 3.96 eV.", "Some polarisation reaches 1 per μm at 4.33 eV, and at 4.60 eV all of them do, a spread of 0.27 eV. By axis, it is first reached at 4.33 eV across c and 4.60 eV along c.", "Up to 11 eV, the mean ε₂, smoothed, has a peak of 1.2 at 7.5 eV.", "Spin–orbit coupling, which is left out, narrows the least direct gap by 0.18 eV, and may move the onsets by as much.", "The remaining notes are on the crystal's structure and ground state.", "Learned potentials relaxed some other structures of this formula and put them higher, and DFT didn't calculate them, so one may still be lower."]}, "run_times": {"this_property": ["HSE06 single point with band energies (10 atoms, 4×4×4 k-mesh, bands at 1 k-point): 15 s on 16 vCPUs (AMD EPYC).", "r²SCAN single point with independent-particle optics, 2 runs (10 atoms, 5×5×5 k-mesh): 8 s (1 k-point for the optics, 15 empty bands) and 1.8 min (29 empty bands) on 4 vCPUs (AMD EPYC).", "Together these used 12 vCPU-minutes."]}}